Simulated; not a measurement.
{"formula": "Sc3OsZn2", "space_group": "Cmmm", "property": "relaxed structure and formation energy", "method": {"name": "r²SCAN", "program": "dft", "known_error": "On alloys and other crystals with few anions or none in our tests, it missed measured formation enthalpies by 0.05 eV per atom and volumes by 1.5% on average. Its competing phases and elements may have used any of our builds. Put on one zero, their energies agreed within 0.13 meV per atom in nine of ten, but about one magnetic run in fifty ended in another state."}, "notes": ["A learned potential took the relaxation's first steps, and DFT finished it. No distortion of lower symmetry was looked for, except any that an order of spins or orbitals brings, so the crystal may be unstable against one.", "The values with spin–orbit coupling rest on a further run, with no atom moved. All the others leave it out.", "The hull is built from a list of measured and predicted phases of these elements, in the same method. Most of those were relaxed by a learned potential and then loosely by DFT, which in a few left the potential's cell as it was.", "In our tests the cohesive energies of 22 transition metals missed by 0.4 eV per atom on average, and a compound carries its elements' errors in proportion.", "The states at the Fermi level are averaged over about 0.1 eV.", "A label such as Sc1 counts that element's sites, in the structure's order.", "The formation energy is relative to hcp Sc (ferromagnetic in r²SCAN, unlike the real metal; the moments lower that metal by about 40 meV per Sc atom), hcp Os and hcp Zn.", "Our list of phases has no other structure of this formula, so none was compared."], "values": {"formation_energy_eV_per_atom": -0.479, "energy_above_hull_meV_per_atom": 0, "cohesive_energy_eV_per_atom": 4.34, "band_gap_eV": 0.0, "states_at_fermi_level_per_eV_per_atom": 0.4, "unenhanced_sommerfeld_coefficient_mJ_per_K2_per_mol_of_atoms": 0.93, "density_g_per_cm3": 7.1, "volume_Å3_per_atom": 17.76, "magnetic_order": "none", "formation_energy_with_spin_orbit_eV_per_atom": -0.475, "band_gap_with_spin_orbit_eV": 0.0, "states_at_fermi_level_with_spin_orbit_per_eV_per_atom": 0.39, "dimensions_of_bonding": 3, "is_polar": false, "nearest_neighbours_Å": {"Sc–Os": 2.74, "Sc–Zn": 2.84}, "neighbours": {"Sc1": "4 Zn at 2.84 Å, 4 Os at 2.85 Å and 6 Sc (4 at 3.19 and 2 at 3.29 Å)", "Sc2": "2 Os at 2.74 Å, 6 Zn (4 at 2.85 and 2 at 2.95 Å) and 6 Sc (2 at 3.19, 2 at 3.29 and 2 at 3.48 Å)", "Os": "8 Sc (4 at 2.74 and 4 at 2.85 Å), 4 Zn at 3.29 Å and 2 Os at 3.29 Å", "Zn": "8 Sc (2 at 2.84, 4 at 2.85 and 2 at 2.95 Å), 4 Zn (2 at 3.28 and 2 at 3.29 Å) and 2 Os at 3.29 Å"}, "lowest_mixture_of_other_formulas": [{"formula": "Sc6OsZn5", "space_group": "Cmmm", "share_of_atoms": 0.5, "formation_energy_eV_per_atom": -0.454, "structure_is_from": "Alexandria"}, {"formula": "Sc2OsZn", "space_group": "P4/mmm", "share_of_atoms": 0.5, "formation_energy_eV_per_atom": -0.498, "structure_is_from": "OQMD"}], "energy_above_that_mixture_meV_per_atom": -3}, "structure": {"cell": {"a": 4.657, "b": 13.902, "c": 3.292}, "sites": [["Sc", "2a", 0, 0, 0], ["Sc", "4i", 0, 0.3428, 0], ["Os", "2c", 0.5, 0, 0.5], ["Zn", "4j", 0, 0.1668, 0.5]], "relaxed_in": "r²SCAN", "before_relaxation": {"source": "a calculated one from the Alexandria database", "space_group": "Cmmm", "cell": {"a": 4.697, "b": 14.025, "c": 3.286}, "sites": [["Sc", "2a", 0, 0, 0], ["Sc", "4i", 0, 0.3438, 0], ["Os", "2c", 0.5, 0, 0.5], ["Zn", "4j", 0, 0.1701, 0.5]]}}, "notes_on_the_results": {"notes": ["The relaxed crystal is itself among the listed phases, one from Alexandria.", "No lower state came from starting with parallel spins."]}, "run_times": {"relaxation_and_ground_state": ["The learned potential PET-MAD, first guess at the structure, which DFT may not use (6 atoms): 11 s on 4 vCPUs (AMD EPYC).", "r²SCAN single point, 5 runs (6 atoms): from 10 s (288 k-points, light settings) to 22 s (864 k-points) on 4 vCPUs (Intel Xeon), summing to 80 s.", "r²SCAN relaxation (6 atoms, 336 k-points, 5 steps): 19 s on 4 vCPUs (Intel Xeon).", "r²SCAN single point with band energies (6 atoms, 384 k-points, bands at 318 k-points): 4 s on 16 vCPUs (AMD EPYC).", "r²SCAN single point with density of states (6 atoms, 243 k-points, 1,944-point k-mesh for the density of states): 18 s on 4 vCPUs (Intel Xeon).", "r²SCAN+SOC single point with density of states (6 atoms, 243 k-points, 1,944-point k-mesh for the density of states): 27 s on 16 vCPUs (Intel Xeon).", "Together these used 17 vCPU-minutes."]}}